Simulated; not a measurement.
{"material": "amorphous SiO₂/largely crystalline HfO₂ with an oxide layer of 50% Be and 50% V", "family": "dipole layers between amorphous silica and largely crystalline hafnia", "design": {"dopant": "V", "codopant": "Be", "share": 50}, "added_cations_1e14_per_cm2": {"Be": 3.63, "V": 3.63}, "method": "Learned potentials made this structure. NEP89 quenched the two films, and PET-MAD relaxed them, and then, with every mass set to 25 u, melted the middle of the stack at 5000 K, held it at 3200 K for 4.5 ps, cooled it to 1400 K in 9 ps and then to 100 K, and relaxed it. r²SCAN at 500 eV (PAW, Γ point, dipole correction) then relaxed it for up to 12 steps, towards 0.12 eV/Å. Atoms tagged 0 stayed where the potentials put them, and those tagged 2 moved as one body. The undoped stacks' and crystalline oxides' values were calculated beforehand in the DFT code, with the same PAW files. A threshold shift is the vacuum step of a blank, which is the same stack with a layer of HfO₂, less this stack's.", "check_against_measurements": "This method missed its check: for six elements, differences between mean shifts were 0.32 V off, where 0.25 was allowed and predicting no change gives 0.44. That supports a large change's direction, and not its size. The other quantities are unchecked. No measured shift was compared for Be. No measured shift was compared for V.", "limits": "There is no silicon channel, gate metal or fixed charge, and the layer was put at the interface by hand. The potentials have no explicit long-range electrostatics. PET-MAD's energies favour large dipoles more than r²SCAN's do, so it probably exaggerates differences between layers. The slab's free faces can set its gap. The melt's height is fixed by an assumed volume for each oxide, which the added thickness mostly repeats.", "note": "This is one small glass. Its step scatters from glass to glass by 0.6 to 1.2 V, depending on the layer, so only the mean of many is a prediction. A state's shares are as the DFT code divides it among the atoms, and another division would give other shares.", "zero_of_the_shifts": "The blank only adds HfO₂ to HfO₂, which should shift nothing, yet its vacuum step lies 0.26 ± 0.05 V from that of the stack with no layer, for an unknown cause. So the zero of these shifts is unsure by about that much, and those from the blank were mostly more negative than the measured ones.", "threshold_shift_of_all_cells_V": {"mean": 0.004, "standard_error": 0.084, "cells": 123, "mean_from_the_stack_with_no_layer": 0.261}, "r2SCAN": {"vacuum_step_hafnia_less_silica_eV": -0.944, "slab_gap_eV": 1.472, "highest_filled_state_shares": {"Si": 0.0, "O": 0.95, "Hf": 0.05, "Be": 0.0, "V": 0.0}, "lowest_empty_state_shares": {"Si": 0.01, "O": 0.24, "Hf": 0.02, "Be": 0.0, "V": 0.74}, "threshold_shift_V": -0.922, "largest_force_left_eV_per_angstrom": 0.085, "dopants": {"Be": {"effective_coordination_number": 3.2, "oxygen_bond_angstrom": 1.584, "share_of_its_oxygens_on_Si": 0.58, "share_of_its_oxygens_on_Hf": 0.42}, "V": {"effective_coordination_number": 3.86, "oxygen_bond_angstrom": 1.717, "share_of_its_oxygens_on_Si": 0.25, "share_of_its_oxygens_on_Hf": 0.75}}, "Si_O_Si_bridges": 42, "oxygens_on_one_Si": 12, "O_O_bonds": 0}, "structure_from_the_learned_potentials": {"cell_angstrom": [10.5, 10.5, 29.0], "elements": "Si O O O O Si O Si O O O O O O O O Si O O O O Si Si O Si Si Si Si O O O O O O O O O Si O O O Si Si O O O Si O Si Si Si Si O O Si O O O O O O O Si Si O O Si Si O Si O O O O O O O Hf O O O O O O Hf Hf Hf Hf Hf Hf Hf O O Hf Hf Hf Hf Hf Hf Hf Hf Hf Hf O O O O O Hf O O O Hf O O Hf O O O O O O O O O O O O O Hf O O Hf O O O O O Hf O O O O O Be Be O O O Be O O O O O O V O Be V V O V O O O", "tags": "0000011001100101111111111000100010000001101111100111010010010100111111102211121211121211122221211111122122122111212211122212221222112222111221121111111111111111111111", "positions_angstrom": [[9.438, 1.567, 7.45], [3.667, 6.087, 7.61], [10.252, 8.343, 5.83], [7.912, 2.169, 7.603], [0.241, 3.894, 8.731], [1.06, 9.39, 10.837], [2.787, 6.071, 10.519], [0.986, 3.529, 7.358], [6.335, 0.138, 7.365], [6.73, 6.791, 12.074], [4.405, 1.275, 11.337], [3.45, 8.221, 9.133], [4.907, 9.695, 5.473], [0.638, 2.359, 11.125], [9.073, 8.654, 8.329], [0.163, 3.916, 13.178], [10.496, 5.436, 12.615], [6.344, 3.116, 11.271], [0.322, 5.353, 11.039], [8.005, 8.59, 13.477], [2.105, 8.689, 11.837], [5.334, 6.69, 11.342], [7.92, 3.001, 11.475], [0.449, 8.619, 14.77], [9.925, 4.85, 9.787], [6.342, 1.71, 7.72], [2.511, 9.424, 8.543], [1.383, 8.343, 6.033], [10.393, 10.398, 11.244], [2.467, 2.821, 7.48], [5.47, 8.047, 7.413], [5.261, 2.635, 6.904], [8.141, 3.03, 13.09], [9.355, 0.16, 6.67], [1.267, 4.969, 6.684], [10.402, 2.577, 6.594], [9.43, 6.233, 9.07], [3.481, 10.419, 5.885], [10.253, 1.352, 8.844], [1.947, 10.256, 9.766], [5.411, 6.673, 9.68], [2.72, 5.62, 6.363], [3.445, 4.744, 11.126], [8.661, 4.127, 10.535], [5.788, 1.766, 9.208], [4.341, 7.945, 11.716], [1.292, 2.951, 12.486], [7.583, 8.795, 6.085], [6.082, 9.27, 6.549], [5.1, 2.462, 10.467], [4.886, 0.883, 12.844], [9.484, 7.749, 9.589], [2.229, 6.995, 5.599], [8.558, 1.62, 10.905], [9.071, 9.065, 6.741], [2.196, 9.582, 5.314], [9.032, 5.454, 18.772], [1.453, 8.596, 7.639], [3.56, 4.339, 5.697], [8.612, 8.015, 10.908], [3.37, 10.364, 7.525], [0.494, 8.111, 10.045], [4.518, 7.212, 8.422], [3.714, 2.834, 6.384], [7.477, 2.566, 18.319], [9.123, 6.229, 12.872], [7.793, 3.13, 14.671], [8.153, 7.463, 12.375], [2.534, 3.892, 12.15], [10.083, 1.314, 10.481], [4.032, 3.62, 10.074], [3.457, 1.497, 5.454], [0.289, 9.787, 21.659], [3.793, 2.013, 21.867], [10.177, 8.034, 17.489], [0.04, 2.73, 18.036], [1.763, 1.744, 13.466], [7.292, 0.54, 23.248], [7.488, 7.673, 17.886], [7.288, 9.786, 21.661], [1.022, 0.061, 18.407], [5.311, 8.525, 19.975], [9.248, 3.233, 20.142], [5.54, 6.947, 23.679], [5.456, 7.272, 18.374], [3.791, 0.539, 23.246], [7.451, 4.235, 19.424], [0.21, 1.326, 19.649], [0.394, 9.72, 16.704], [2.04, 8.378, 22.143], [9.041, 3.131, 22.163], [9.038, 4.505, 23.632], [2.041, 1.69, 23.683], [4.339, 8.688, 15.72], [5.54, 8.377, 22.143], [7.13, 1.181, 19.678], [7.207, 0.256, 16.511], [3.751, 3.093, 19.176], [4.97, 3.39, 15.302], [3.137, 5.357, 16.889], [3.738, 9.734, 19.473], [7.289, 5.797, 23.258], [3.79, 5.798, 23.257], [9.194, 3.225, 15.517], [9.039, 6.946, 23.678], [5.539, 9.752, 23.61], [1.254, 3.994, 16.019], [2.038, 4.505, 23.632], [5.541, 3.129, 22.164], [1.768, 2.826, 20.122], [5.689, 2.942, 20.075], [4.239, 9.081, 17.639], [0.29, 5.796, 23.256], [2.236, 4.312, 18.366], [3.788, 4.537, 21.678], [0.291, 0.54, 23.246], [8.95, 0.563, 19.745], [3.222, 7.95, 14.113], [2.453, 9.838, 15.799], [0.289, 4.538, 21.677], [5.54, 4.505, 23.632], [7.29, 4.539, 21.677], [3.513, 6.578, 18.575], [0.29, 2.015, 21.868], [9.043, 9.75, 23.611], [2.039, 6.946, 23.677], [3.696, 1.176, 19.047], [3.79, 7.261, 21.862], [0.289, 7.26, 21.86], [9.04, 8.376, 22.144], [9.049, 8.098, 19.981], [6.11, 5.547, 18.99], [2.042, 3.129, 22.163], [9.041, 1.689, 23.685], [7.29, 7.26, 21.86], [7.292, 2.015, 21.869], [3.708, 10.354, 13.535], [4.813, 6.907, 16.387], [0.45, 4.519, 19.457], [5.543, 1.69, 23.686], [2.041, 9.752, 23.612], [2.271, 8.515, 19.966], [9.086, 10.447, 16.521], [3.785, 9.786, 21.658], [2.238, 7.106, 19.305], [2.993, 7.546, 10.882], [6.165, 9.495, 15.303], [6.208, 0.007, 12.844], [6.384, 0.068, 18.282], [6.861, 9.515, 13.744], [3.692, 4.762, 15.063], [1.856, 6.817, 16.13], [1.152, 6.267, 13.4], [4.481, 3.697, 17.365], [6.733, 4.285, 15.003], [4.735, 5.31, 11.935], [9.022, 7.315, 18.55], [0.857, 1.232, 15.781], [3.417, 8.826, 12.759], [0.197, 2.809, 16.296], [2.5, 0.847, 14.849], [0.939, 6.344, 19.381], [1.588, 7.426, 14.585], [3.549, 1.698, 15.734], [7.011, 1.828, 15.35], [4.888, 2.256, 13.667]]}, "structure_after_r2SCAN": {"cell_angstrom": [10.5, 10.5, 29.0], "elements": "Si O O O O Si O Si O O O O O O O O Si O O O O Si Si O Si Si Si Si O O O O O O O O O Si O O O Si Si O O O Si O Si Si Si Si O O Si O O O O O O O Si Si O O Si Si O Si O O O O O O O Hf O O O O O O Hf Hf Hf Hf Hf Hf Hf O O Hf Hf Hf Hf Hf Hf Hf Hf Hf Hf O O O O O Hf O O O Hf O O Hf O O O O O O O O O O O O O Hf O O Hf O O O O O Hf O O O O O Be Be O O O Be O O O O O O V O Be V V O V O O O", "tags": "0000011001100101111111111000100010000001101111100111010010010100111111102211121211121211122221211111122122122111212211122212221222112222111221121111111111111111111111", "positions_angstrom": [[9.438, 1.567, 7.45], [3.667, 6.087, 7.61], [10.252, 8.343, 5.83], [7.912, 2.169, 7.603], [0.241, 3.894, 8.731], [1.081, 9.395, 10.836], [2.815, 6.103, 10.499], [0.986, 3.529, 7.358], [6.335, 0.138, 7.365], [6.788, 6.768, 12.04], [4.43, 1.334, 11.314], [3.45, 8.221, 9.133], [4.907, 9.695, 5.473], [0.659, 2.354, 11.111], [9.073, 8.654, 8.329], [0.244, 3.936, 13.161], [10.56, 5.452, 12.592], [6.381, 3.144, 11.256], [0.362, 5.352, 11.013], [8.035, 8.587, 13.458], [2.157, 8.714, 11.817], [5.386, 6.71, 11.32], [7.956, 3.019, 11.461], [0.558, 8.674, 14.684], [9.941, 4.858, 9.778], [6.342, 1.71, 7.72], [2.511, 9.424, 8.543], [1.383, 8.343, 6.033], [10.413, 10.4, 11.249], [2.467, 2.821, 7.48], [5.47, 8.047, 7.413], [5.261, 2.635, 6.904], [8.225, 3.061, 13.061], [9.355, 0.16, 6.67], [1.267, 4.969, 6.684], [10.402, 2.577, 6.594], [9.43, 6.233, 9.07], [3.481, 10.419, 5.885], [10.253, 1.352, 8.844], [1.952, 10.268, 9.758], [5.439, 6.68, 9.658], [2.72, 5.62, 6.363], [3.489, 4.778, 11.087], [8.683, 4.143, 10.523], [5.814, 1.772, 9.21], [4.405, 7.981, 11.674], [1.348, 2.966, 12.441], [7.583, 8.795, 6.085], [6.082, 9.27, 6.549], [5.137, 2.509, 10.444], [4.977, 0.924, 12.793], [9.504, 7.751, 9.581], [2.229, 6.995, 5.599], [8.574, 1.631, 10.893], [9.071, 9.065, 6.741], [2.196, 9.582, 5.314], [9.189, 5.519, 18.655], [1.453, 8.596, 7.639], [3.56, 4.339, 5.697], [8.641, 8.027, 10.9], [3.37, 10.364, 7.525], [0.514, 8.114, 10.047], [4.518, 7.212, 8.422], [3.714, 2.834, 6.384], [7.627, 2.616, 18.241], [9.186, 6.24, 12.859], [7.903, 3.2, 14.642], [8.198, 7.459, 12.362], [2.589, 3.891, 12.079], [10.096, 1.311, 10.479], [4.099, 3.68, 10.023], [3.457, 1.497, 5.454], [0.45, 9.856, 21.569], [3.955, 2.082, 21.778], [10.323, 8.094, 17.41], [0.207, 2.788, 17.948], [1.866, 1.775, 13.42], [7.453, 0.61, 23.158], [7.634, 7.75, 17.746], [7.449, 9.856, 21.571], [1.144, 0.118, 18.321], [5.478, 8.582, 19.882], [9.408, 3.309, 20.052], [5.701, 7.016, 23.589], [5.616, 7.327, 18.287], [3.953, 0.608, 23.157], [7.611, 4.294, 19.336], [0.363, 1.39, 19.578], [0.511, 9.785, 16.627], [2.201, 8.447, 22.054], [9.202, 3.2, 22.074], [9.2, 4.574, 23.543], [2.203, 1.76, 23.593], [4.453, 8.73, 15.65], [5.702, 8.446, 22.054], [7.272, 1.24, 19.606], [7.331, 0.303, 16.443], [3.903, 3.158, 19.099], [5.094, 3.45, 15.236], [3.271, 5.419, 16.804], [3.903, 9.794, 19.39], [7.451, 5.866, 23.168], [3.951, 5.867, 23.168], [9.306, 3.306, 15.474], [9.201, 7.015, 23.589], [5.7, 9.821, 23.521], [1.385, 4.069, 15.93], [2.199, 4.574, 23.542], [5.703, 3.198, 22.074], [1.931, 2.887, 20.034], [5.847, 3.018, 19.987], [4.38, 9.155, 17.551], [0.451, 5.866, 23.167], [2.384, 4.37, 18.279], [3.95, 4.606, 21.589], [0.452, 0.61, 23.157], [9.102, 0.653, 19.67], [3.31, 7.997, 14.058], [2.551, 9.892, 15.735], [0.45, 4.608, 21.587], [5.701, 4.575, 23.542], [7.452, 4.608, 21.588], [3.668, 6.643, 18.484], [0.452, 2.085, 21.778], [9.204, 9.819, 23.522], [2.2, 7.016, 23.587], [3.873, 1.245, 18.976], [3.952, 7.33, 21.772], [0.451, 7.329, 21.77], [9.202, 8.445, 22.054], [9.179, 8.126, 19.886], [6.274, 5.621, 18.928], [2.204, 3.199, 22.074], [9.203, 1.758, 23.596], [7.451, 7.329, 21.771], [7.454, 2.084, 21.779], [3.802, 10.395, 13.484], [4.957, 6.961, 16.298], [0.604, 4.597, 19.372], [5.704, 1.759, 23.596], [2.203, 9.821, 23.522], [2.436, 8.578, 19.876], [9.208, 10.512, 16.421], [3.947, 9.855, 21.569], [2.399, 7.175, 19.214], [3.042, 7.57, 10.859], [6.252, 9.573, 15.228], [6.298, 0.042, 12.752], [6.558, 0.102, 18.223], [6.933, 9.568, 13.692], [3.819, 4.817, 14.979], [1.966, 6.89, 16.079], [1.23, 6.3, 13.341], [4.631, 3.759, 17.285], [6.852, 4.37, 14.944], [4.764, 5.344, 11.916], [9.149, 7.367, 18.439], [0.976, 1.305, 15.712], [3.496, 8.87, 12.712], [0.329, 2.885, 16.219], [2.614, 0.896, 14.793], [1.106, 6.408, 19.307], [1.679, 7.464, 14.522], [3.682, 1.742, 15.662], [7.119, 1.904, 15.317], [5.017, 2.287, 13.622]]}, "run_times": ["melt and quench of 2 cells with the learned potential PET-MAD, 64 runs (166 atoms): 1,975 to 5,824 s each on 4 vCPUs (AMD EPYC, Intel Xeon).", "r²SCAN relaxation, 127 runs (166 atoms): 112 to 1,187 s each on 16 vCPUs (AMD EPYC, Intel Xeon).", "HSE06 single point, 4 runs (166 atoms): 580 to 856 s each on 16 vCPUs (AMD EPYC, Intel Xeon)."]}